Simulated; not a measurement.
{"material": "amorphous As₁₃Sb₁₀Te₇₇", "family": "selector and phase-change alloys", "design": {"base": "Te", "second": "Sb", "second_percent": 10, "third": "As", "third_percent": 13, "fourth": null, "fourth_percent": 0}, "nominal_atomic_percent": {"As": 13.0, "Sb": 10.0, "Te": 77.0}, "method": "One cell of this glass. A learned potential (a NEP) made a melt of about 100 atoms at 1400 K. The DFT code then cooled it on r²SCAN+rVV10's own forces, from 1200 to 300 K at 14 K/ps under 0.3 GPa, at Γ, with large-core PAW datasets, a cutoff of 300 eV, a smearing of 0.15 eV, steps of 12 fs and a loose convergence of the electrons. It then relaxed the atoms and the volume at 0 K, with its usual datasets. One cell's values scatter about the glass's. The load was chosen to bring six trial glasses near their measured densities when a learned potential cooled them. So fast a quench leaves more disorder than a real glass has, and the composition may really crystallise or unmix. The DFT code calculated the cells in r²SCAN+rVV10 at Γ, without spin. A cell counts as relaxed if no force is over 0.15 eV/Å. A learned potential proposes how the ions follow a strain or a field, and directions in which it slides are pinned. That can leave one cell's modulus a fifth too high. The moduli are Voigt's averages, an upper bound. Neighbours are counted within 0.4 Å of the sum of their covalent radii but not across four-membered rings, and their means are over the atoms. The mean bond length averages each kind of bond's median. The formation energy is from the elements' crystals, in the same build and at the same cutoff but on their own k-meshes, with no correction. The electrons' responses are plain r²SCAN's. ε∞ and the Born charges are by perturbation theory, on a shifted 2×2×2 mesh. The spectrum is the DFT code's, of independent electrons on a 2×2×2 mesh, with the empty bands raised by HSE06's shift. Tauc's line is fitted where α is 100,000 to 400,000 per cm. The index is at 1550 nm, from that spectrum alone. The index leaves out the defects' absorption, below the Tauc gap or under 0.25 eV in r²SCAN. From that cut up to the foot of the range of Tauc's fit, or to 0.2 eV above the cut if that is higher, ε₂ is capped by a curve of Tauc's form, (1 − cut/E)², which is scaled to meet the spectrum there, so that ε₂ falls to zero with no step. That shape is a choice. The cut, and the share of ε₂ that the cap keeps, are the whole glass's. A nearly gapless cell's index can be a fifth from the others'. The gap between a cell's HSE06 levels is left out where its gap at Γ in r²SCAN+rVV10 is under 0.25 eV, as such a cell may have a lower state with spin.", "check_against_measurements": "None of these values has been checked against measurements.", "atoms_in_the_cell": {"As": 14, "Sb": 10, "Te": 79}, "density_g_per_cm3": 5.587, "youngs_modulus_gpa": null, "mean_coordination": 2.485, "mean_bond_length_angstrom": 2.791, "formation_energy_ev_per_atom": 0.095, "refractive_index": 4.782, "tauc_gap_ev": 0.641, "bulk_modulus_gpa": null, "shear_modulus_gpa": null, "hse06_gap_between_levels_at_gamma_ev": null, "failures": ["It gave no response to a field. Its gap in r²SCAN is under 0.25 eV, at Γ or on a 2×2×2 mesh, which is too narrow for a response to a field."], "structure_relaxed_by_dft": {"cubic_cell_side_angstrom": 15.424, "positions_angstrom": {"As": [[0.597, 2.892, 1.966], [7.73, 0.353, 14.254], [2.387, 2.705, 9.504], [8.314, 10.3, 6.822], [14.352, 0.687, 12.605], [15.226, 13.973, 9.721], [10.75, 7.305, 6.833], [0.621, 10.635, 3.715], [7.944, 1.781, 0.866], [11.779, 15.063, 4.604], [9.466, 7.332, 14.547], [12.898, 3.39, 7.887], [3.826, 7.679, 9.232], [15.402, 7.147, 12.057]], "Sb": [[6.538, 15.222, 10.409], [2.774, 8.248, 5.514], [0.31, 14.325, 4.067], [13.573, 1.18, 6.553], [15.134, 6.222, 8.53], [11.918, 11.008, 0.064], [10.34, 3.41, 6.943], [5.544, 5.882, 1.124], [13.76, 7.516, 3.153], [12.554, 1.848, 10.041]], "Te": [[11.962, 14.907, 12.973], [6.928, 11.701, 5.014], [13.805, 12.564, 11.491], [13.934, 12.605, 5.825], [0.689, 8.631, 1.995], [14.832, 9.143, 13.683], [0.409, 12.228, 7.88], [0.183, 12.462, 1.939], [6.932, 8.958, 11.966], [15.308, 5.659, 4.759], [9.078, 7.539, 1.759], [12.123, 7.487, 14.752], [15.332, 0.025, 14.948], [12.628, 9.039, 6.269], [12.646, 14.713, 8.532], [3.783, 0.96, 13.202], [0.581, 8.549, 9.966], [6.406, 2.355, 8.169], [11.337, 9.449, 11.635], [9.71, 1.991, 9.811], [4.362, 3.243, 1.401], [0.276, 4.039, 10.326], [6.135, 13.474, 7.893], [7.637, 11.301, 2.338], [2.966, 13.203, 5.453], [11.22, 5.434, 5.066], [3.073, 7.33, 13.009], [8.862, 4.82, 13.971], [14.187, 3.012, 13.802], [3.675, 4.674, 10.703], [2.849, 3.452, 14.406], [9.918, 1.39, 4.092], [5.717, 4.676, 6.059], [12.08, 4.157, 12.34], [9.107, 8.192, 10.474], [7.489, 14.939, 2.119], [6.624, 0.25, 6.088], [2.058, 0.737, 2.289], [2.3, 2.913, 6.861], [6.466, 4.709, 10.061], [9.219, 13.8, 7.47], [11.921, 10.353, 2.836], [3.299, 10.913, 3.831], [4.086, 9.736, 7.533], [10.567, 1.992, 1.161], [2.154, 4.721, 3.114], [11.374, 13.781, 0.584], [2.386, 6.387, 0.104], [9.498, 14.364, 10.139], [6.257, 11.138, 10.312], [13.471, 0.34, 2.717], [3.639, 10.66, 0.529], [8.685, 8.151, 5.428], [0.65, 11.4, 12.731], [2.517, 6.136, 7.533], [5.936, 13.089, 12.289], [6.235, 6.961, 8.334], [0.884, 0.57, 7.167], [10.532, 1.784, 13.643], [10.576, 12.869, 3.169], [8.024, 5.092, 2.35], [10.818, 11.299, 6.935], [9.179, 10.629, 14.915], [5.471, 15.022, 0.091], [9.772, 4.885, 9.28], [6.317, 5.828, 13.775], [2.186, 14.233, 14.115], [13.019, 5.607, 1.183], [9.896, 11.68, 12.439], [3.815, 10.063, 13.272], [4.221, 0.249, 4.481], [13.008, 6.524, 10.837], [3.712, 14.909, 9.019], [6.744, 1.989, 12.462], [5.97, 9.29, 1.338], [5.017, 6.93, 4.358], [14.104, 3.001, 3.847], [2.436, 12.868, 10.31], [6.069, 2.686, 4.094]]}}, "notes_on_the_results": {"why_null": "Values of hse06_gap_between_levels_at_gamma_ev that aren't known to be sound are left out. Values of youngs_modulus_gpa, bulk_modulus_gpa and shear_modulus_gpa that aren't known to be sound are left out."}, "run_times": ["melt and quench on a learned NEP in LAMMPS, and an anneal on PET-MAD-S 1.6, of which only 4 hot melts are used here, 6 runs (97 to 103 atoms): 1,175 to 2,290 s each on 4 vCPUs (AMD EPYC).", "r²SCAN+rVV10 dynamics in the DFT code, for one of a quench's four stages, 16 runs (97 to 103 atoms): 169 to 363 s each on one H100.", "r²SCAN+rVV10 relaxation, 4 runs (97 to 103 atoms): 213 to 341 s each on 8 vCPUs (Intel Xeon).", "r²SCAN optical spectrum and HSE06 levels in the DFT code, 4 runs (97 to 103 atoms): 224 to 979 s each on 16 vCPUs (Intel Xeon).", "r²SCAN+rVV10 elastic constants in the DFT code, with the ions' moves proposed by the learned potential PET-MAD-S 1.6, 4 runs (97 to 103 atoms): 243 to 1,030 s each on 16 vCPUs (AMD EPYC, Intel Xeon).", "r²SCAN response to a field in the DFT code, 2 runs (97 to 103 atoms): 28 to 47 s each on one H100.", "r²SCAN+rVV10 force constants in the DFT code, along moves proposed by the learned potential PET-MAD-S 1.6, 2 runs (97 to 103 atoms): 139 to 142 s each on 16 vCPUs (AMD EPYC)."]}